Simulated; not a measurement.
{"formula": "Ni(VO)2(PO4)2·4H2O", "space_group": "I4/m", "property": "pair of antisites", "of": {"defect": "Ni and V on each other's sites", "charge": 0}, "method": {"name": "r²SCAN+U (U = 2.4 eV on Ni and 1 eV on V) supercell, relaxed in a fixed cell", "program": "dft", "known_error": "It wasn't checked against measurement; in our tests larger cells changed it by up to 0.52 eV, and may change it by more where the two atoms aren't neighbours or leave their sites."}, "notes": ["Two nearby atoms of unlike elements, from among Ni and V, were exchanged in a ferromagnetic supercell of 135 atoms that repeats every 11.9 Å, and all atoms were relaxed in the fixed cell.", "Only the neutral defect was calculated, though in a crystal with a gap a charged one may cost less.", "The remaining notes are on the crystal's structure and ground state.", "In our tests on oxides, the gap in r²SCAN with a U missed measured ones by 0.5 eV on average, and was about as often too wide as too narrow.", "r²SCAN+U can choose the wrong magnetic order, or give one to a crystal that really has none."], "caution": "Some of these results are doubtful; see the notes after them.", "structure": {"cell": {"a": 6.242, "c": 13.286}, "sites": [["Ni", "2a", 0, 0, 0], ["V", "4e", 0, 0, 0.2758], ["H", "16i", 0.1505, 0.3177, 0.4405], ["P", "4d", 0, 0.5, 0.25], ["O", "4e", 0, 0, 0.1551], ["O", "8h", 0.2005, 0.7407, 0], ["O", "16i", 0.0257, 0.3026, 0.3184]], "relaxed_in": "r²SCAN+U (U = 2.4 eV on Ni and 1 eV on V)", "starting_structure": "a calculated one from the Materials Project"}, "values": {"energy_to_exchange_two_nearby_atoms_eV": 0.68}, "ground_state": {"method": "r²SCAN+U", "program": "dft", "energy_above_hull_meV_per_atom": 0, "magnetic_order": "ferromagnetic", "kind_of_order_is_decided_in_this_method": false}, "notes_on_the_results": {"notes": ["The pair is Ni–V (3.66 Å), whose exchange takes 0.68 eV.", "The mean distance to the atoms that were nearest to each site goes from 2.05 to 1.98 Å with V on Ni's site (6 O, which end at 1.61 to 2.16 Å) and from 1.60 to 2.03 Å with Ni on V's site (1 O). Those atoms are each site's nearest before the swap, and needn't be so afterwards. The only distance that shortens by 0.4 Å or more, to under 3.6 Å, is O–V, from 2.06 to 1.61 Å.", "The exchanged atoms' moments: V +0.8 μB, against +0.7 on its own site; Ni +1.7 μB, against +1.7 on its own site. Each is counted in a sphere whose size follows the atom's shortest bond, so part of a change can come from that. The crystal's gap in r²SCAN+U is 2.19 eV, and the swap leaves 2.0 empty states in it, about 1.4 eV above the valence band.", "With a U, electrons can settle in several states. Those beside the swap weren't fully searched, and no start moved an electron between atoms, so a lower state may have been missed.", "A learned potential (PET-OMat) gave DFT its first guess. It also pushed the atoms around this pair to look for other minima, and the lowest that it reached in that way led DFT to the same energy as another starting structure.", "The remaining notes are on the crystal's structure and ground state.", "The magnetic order is undecided, since the lowest states are too close to rank with confidence.", "The gap depends on the order: in r²SCAN+U and on the same k-points, another state, with opposed spins and no net moment, has a gap that is 0.20 eV wider."]}, "run_times": {"this_property": ["The learned potential PET-OMat, relaxations of a supercell with an antisite pair (135 atoms, 1 defect position): 2.5 min on 16 vCPUs (AMD EPYC).", "r²SCAN+U relaxation in a fixed cell, 3 runs (135 atoms, 4 k-points, spin-polarised): from 82 s (9 steps) to 2.3 min (6 steps) on 16 vCPUs (Intel Xeon), summing to 5.7 min.", "r²SCAN+U single point, 6 runs (spin-polarised): from 11 s (27 atoms, 80 k-points) to 58 s (135 atoms, 16 k-points) on 16 vCPUs, summing to 2.6 min.", "r²SCAN+U single point (27 atoms, 20 k-points, spin-polarised): 6 s on 4 vCPUs (AMD EPYC).", "Together these used 2.9 vCPU-hours.", "Its runs, timed or not, include those on the perfect crystal."]}}